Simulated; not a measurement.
{"formula": "MgCo4Ga3", "space_group": "R-3m", "property": "magnetic moments under pressure", "method": {"name": "r²SCAN, from cells of slightly less and more volume with the shape and atoms relaxed, at 0 K", "program": "dft", "known_error": "In our tests of r²SCAN on three strongly magnetic metals, the net moment's fall with pressure was within 12% of the measured one in two of them, but three times too small in YFe₂, and in 29 crystals whose d ln m/d ln V was 1 or more, another meta-GGA found no magnetic order in half, and typically differed by a factor of two in the rest."}, "notes": ["The remaining notes are on the crystal's structure and ground state.", "r²SCAN puts the magnetic metals Cr, Fe and Co too low in energy beside many of their compounds, so one that has been made can seem unstable, most of all where that element is among its competing phases.", "r²SCAN can give a metal moments that are too large, or that the real one lacks, and can choose the wrong order."], "caution": "The crystal's structure or ground state is in some doubt; see the notes after the results.", "values": {"log_moment_slope_with_log_volume": 3.92, "hydrostatic_bulk_modulus_GPa": 133}, "structure": {"cell": {"a": 4.09, "c": 20.033}, "sites": [["Mg", "3a", 0, 0, 0], ["Co", "6c", 0, 0, 0.1285], ["Co", "6c", 0, 0, 0.3789], ["Ga", "3b", 0, 0, 0.5], ["Ga", "6c", 0, 0, 0.2531]], "relaxed_in": "r²SCAN", "starting_structure": "a calculated one from the Alexandria database"}, "ground_state": {"method": "r²SCAN", "program": "dft", "energy_above_hull_meV_per_atom": 46, "magnetic_order": "antiferromagnetic"}, "notes_on_the_results": {"notes": ["With 2% less and more volume (steps of 0.02 in ln V), and the shape and atoms relaxed, in the same magnetic order, the pressure changes by +2.80 and −2.51 GPa, which is a bulk modulus of 133 GPa. Each 1% of volume changes a by 0.33% and c by 0.34%.", "The integral of the spin density's size, which is 0.54 μB per atom, changes by −8.01% when squeezed and by +7.65% when stretched, so d ln m/d ln V is 3.92.", "The remaining notes are on the crystal's structure and ground state.", "In its magnetic order, a distortion strains the crystal by up to 2.7%, which is averaged out in the structure that is given."]}, "run_times": {"this_property": ["r²SCAN relaxation in a fixed cell, 7 runs (16 atoms, 432 k-points, spin-polarised): from 27 s (1 step) to 58 s (4 steps) on 16 vCPUs (AMD EPYC), summing to 5.0 min."]}}